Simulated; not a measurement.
{"formula": "Sc6AuC4", "space_group": "Cmcm", "property": "orbital make-up of the electronic states", "method": {"name": "r²SCAN, with Löwdin's projections of the states", "program": "our DFT code", "known_error": "In our tests on 61 crystals, our DFT code and VASP agreed within 0.05 eV on a centre and 1 point on a share nine times in ten, but another choice of orbitals often changes a share by 10 to 60% of itself, and typically moves a centre by 0.1 eV, or by 0.3 for an early metal's d and 0.7 for a metal's p."}, "notes": ["Our DFT code projects the states on free atoms' orbitals, made orthogonal by Löwdin's method, and our own script averages over energy, so counts and shares are approximate.", "A shell's centre is the mean energy of the middle 80% of its filled states, over all its element's atoms, and its marks are the means around their 10% and 90% points. Its count includes its share of the bonds, so a formally empty shell has one too.", "Energies are from the Fermi level, and states are counted down to −12 eV, or −17 for Sc 3d and C 2p. A shell may have gaps between its marks, so its centre is a mean and needn't be a level. Weight in a distant band can pull a mark far out, and the centre too.", "Densities of states are of both spins, and are converged to about 5%, except beside narrow peaks and in dips. Those at the Fermi level are averaged over about 0.1 eV, so beside a steep edge they take in its tail.", "The rest of the states lies in shells that aren't named, such as most elements' outer s, or in no orbital, as between the atoms. Most metals' empty p shells aren't projected on, so their neighbours' counts and shares take in part of that weight.", "The d shell of Sc is wide enough to take in part of the neighbours' states, so its weight in the filled states and at the Fermi level can be too high.", "These states are calculated without spin–orbit coupling, which would split Au 5d."], "values": {"filled_shells": {"Sc 3d": {"electrons_per_atom": 1.7, "centre_eV": null, "lower_mark_eV": null, "upper_mark_eV": -0.7}, "Au 5d": {"electrons_per_atom": 9.6, "centre_eV": -5.5, "lower_mark_eV": -5.8, "upper_mark_eV": -5.0}, "C 2p": {"electrons_per_atom": 3.5, "centre_eV": -1.74, "lower_mark_eV": -3.1, "upper_mark_eV": -0.8}}, "states_at_the_fermi_level_per_eV_per_atom": 0.29, "mean_states_per_eV_per_atom_in_ranges_from_the_fermi_level": {"−1.5 to 0 eV": 0.7, "−0.3 to 0 eV": 0.23, "0 to 0.3 eV": 0.46, "0 to 1.5 eV": 0.46}, "shares_at_the_fermi_level_percent": {"Sc 3d": 54, "C 2p": 23, "Au 5d": 2, "the rest": 20}, "states_at_the_fermi_level_per_eV_per_atom_of_its_element": {"Sc 3d": 0.29, "Au 5d": 0.074, "C 2p": 0.18}}, "structure": {"cell": {"a": 3.438, "b": 11.165, "c": 17.611}, "sites": [["Sc", "4a", 0, 0, 0], ["Sc", "4c", 0, 0.1619, 0.25], ["Sc", "8f", 0, 0.2703, 0.5747], ["Sc", "8f", 0, 0.4701, 0.1437], ["Au", "4c", 0, 0.8567, 0.25], ["C", "8f", 0, 0.0938, 0.1315], ["C", "8f", 0, 0.3626, 0.0408]], "relaxed_in": "r²SCAN", "starting_structure": "a calculated one from the Alexandria database"}, "ground_state": {"method": "r²SCAN", "program": "our DFT code", "energy_above_hull_meV_per_atom": 64, "magnetic_order": "none"}, "notes_on_the_results": {"notes": ["Part of Sc 3d lies far down, among the s bands, which pull its lower mark down to −7.7 eV, and can pull its centre too, which comes out at −2.23 eV, so neither is given as a value.", "Within 1.5 eV of the Fermi level the density of states, per eV and atom and averaged over about 0.1 eV, is highest (1.50) at −1.45 eV. It stays above half of that from −1.68 to −0.78 eV, which reaches beyond those 1.5 eV. Within 1.5 eV of the Fermi level it is lowest (0.18) at −0.35 eV."]}, "run_times": {"this_property": ["Our DFT code, r²SCAN single point with density of states (22 atoms, 363 k-points, 1,600-point k-mesh for the density of states): 3.9 min on 16 vCPUs (Intel Xeon)."]}}